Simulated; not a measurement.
{"formula": "Ca2Fe2C3", "space_group": "C2/m", "property": "plasma frequency and Fermi velocity", "method": {"name": "r²SCAN", "program": "The DFT code and BoltzTraP2 26.3.1", "known_error": "In our tests on 28 metals, its plasma frequencies missed the measured ones by 13% in the median and were mostly too high, most of all in the magnets Fe and FeSn, at 1.7 and 2.6 times the measured."}, "notes": ["BoltzTraP2 interpolated the bands from 614 irreducible k-points. The sums over the Fermi surface are at 300 K, without spin–orbit coupling. The plasma frequency is Drude's, unscreened. All electrons are taken to have one mean free path λ, which isn't calculated. Correlations that make electrons heavier are left out.", "The remaining notes are on the crystal's structure and ground state.", "r²SCAN puts the magnetic metals Cr, Fe and Co too low in energy beside many of their compounds, so one that has been made can seem unstable, most of all where that element is among its competing phases."], "values": {"plasma_frequency_eV": 3.54, "rms_fermi_velocity_1e5_m_per_s": 4.36, "resistivity_times_mean_free_path_1e-16_ohm_m2": 18.1, "lowest_plasma_frequency_eV": 1.98, "highest_plasma_frequency_eV": 4.73, "resistivity_times_mean_free_path_along_best_axis_1e-16_ohm_m2": 11.4, "resistivity_times_mean_free_path_along_worst_axis_1e-16_ohm_m2": 44.7}, "structure": {"cell": {"a": 9.951, "b": 3.367, "c": 6.27, "beta": 123.58}, "sites": [["Ca", "4i", 0.431, 0, 0.6623], ["Fe", "4i", 0.1972, 0, 0.0784], ["C", "2a", 0, 0, 0], ["C", "4i", 0.2032, 0, 0.7745]], "relaxed_in": "r²SCAN", "starting_structure": "a calculated one from the Alexandria database"}, "ground_state": {"method": "r²SCAN", "program": "dft", "energy_above_hull_meV_per_atom": 200, "magnetic_order": "none"}, "notes_on_the_results": {"notes": ["The plasma frequency is 4.73 eV along b, 3.37 at 16° from a and 1.98 at 16° from the normal to the ab plane, with a root mean square of 3.54. On their own k-mesh, these sums have 0.32 states per eV and atom at the Fermi level.", "The resistivity times λ is 11.4 × 10⁻¹⁶ Ω m² along b, 17.9 at 15° from the normal to the bc plane and 44.7 at 15° from c, with a harmonic mean of 18.1."]}, "run_times": {"this_property": ["r²SCAN single point with band energies, 3 runs (7 atoms, 540 k-points): from 8 s (bands at 614 k-points) to 11 s (bands at 242 k-points) on 16 vCPUs, summing to 27 s.", "BoltzTraP2, band interpolation and Boltzmann transport, 2 runs (7 atoms, 4 bands): 4 s (242 irreducible k-points) and 4 s (614 irreducible k-points) on 4 vCPUs (AMD EPYC).", "Together these used 7.7 vCPU-minutes."]}}